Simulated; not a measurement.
{"formula": "ZrSiAs", "space_group": "Pnma", "property": "relaxed structure and formation energy", "method": {"name": "r²SCAN", "program": "dft", "known_error": "On compounds other than oxides and halides in our tests, it missed measured formation enthalpies by 0.06 eV per atom and volumes by 1.6% on average. Its competing phases and elements may have used any of our builds. Put on one zero, their energies agreed within 0.13 meV per atom in nine of ten, but about one magnetic run in fifty ended in another state."}, "notes": ["A learned potential took the relaxation's first steps, and DFT finished it. No distortion of lower symmetry was looked for, except any that an order of spins or orbitals brings, so the crystal may be unstable against one.", "The hull is built from a list of measured and predicted phases of these elements, in the same method. Most of those were relaxed by a learned potential and then loosely by DFT, which in a few left the potential's cell as it was.", "In our tests the cohesive energies of 22 transition metals missed by 0.4 eV per atom on average, and a compound carries its elements' errors in proportion.", "The states at the Fermi level are averaged over about 0.1 eV.", "The formation energy is relative to ω-Zr (lower in r²SCAN than its usual form), diamond Si and black As (not its usual form).", "The relaxed crystal is itself among the listed phases, one from the Materials Project."], "caution": "Some of these results are doubtful; see the notes after them.", "structure": {"cell": {"a": 6.49, "b": 3.588, "c": 9.357}, "sites": [["Zr", "4c", 0.2211, 0.25, 0.159], ["Si", "4c", 0.1152, 0.25, 0.4586], ["As", "4c", 0.1222, 0.25, 0.8561]], "relaxed_in": "r²SCAN", "before_relaxation": {"source": "a calculated one from the Alexandria database", "space_group": "Pnma", "cell": {"a": 6.527, "b": 3.599, "c": 9.361}, "sites": [["Zr", "4c", 0.2239, 0.25, 0.1617], ["Si", "4c", 0.1156, 0.25, 0.459], ["As", "4c", 0.1172, 0.25, 0.8588]]}}, "values": {"formation_energy_eV_per_atom": -0.796, "energy_above_hull_meV_per_atom": 91, "cohesive_energy_eV_per_atom": 5.21, "band_gap_eV": 0.0, "states_at_fermi_level_per_eV_per_atom": 0.45, "unenhanced_sommerfeld_coefficient_mJ_per_K2_per_mol_of_atoms": 1.07, "density_g_per_cm3": 5.92, "volume_Å3_per_atom": 18.16, "magnetic_order": "none", "dimensions_of_bonding": 3, "is_polar": false, "nearest_neighbours_Å": {"Si–Si": 2.46, "Si–As": 2.65, "Zr–As": 2.77}, "neighbours": {"Zr": "5 As (2 at 2.77, 2 at 2.86 and 1 at 2.91 Å), 4 Si (1 at 2.78, 2 at 2.80 and 1 at 2.89 Å) and 4 Zr (2 at 3.59 and 2 at 3.66 Å)", "Si": "2 Si at 2.46 Å, 2 As at 2.65 Å and 4 Zr (1 at 2.78, 2 at 2.80 and 1 at 2.89 Å)", "As": "2 Si at 2.65 Å and 5 Zr (2 at 2.77, 2 at 2.86 and 1 at 2.91 Å)"}, "lowest_mixture_of_other_formulas": [{"formula": "ZrAs", "space_group": "P6_3/mmc", "share_of_atoms": 0.667, "formation_energy_eV_per_atom": -1.332, "structure_is_from": "the Materials Project"}, {"formula": "Si", "share_of_atoms": 0.333}], "energy_above_that_mixture_meV_per_atom": 91}, "notes_on_the_results": {"notes": ["In a separate calculation of its elastic constants at 0 K, a strain lowered the structure's energy, so it came out mechanically unstable. These values are for it undistorted.", "Through its 5 As, Zr shares edges with 6 Zr, and corners with 8 Zr (Zr–As–Zr 125 to 131°). That count leaves out Si.", "Another structure of this formula, one from Alexandria in space group P4/nmm, lies 26 meV per atom below the crystal. That structure has a formation energy of −0.823 eV per atom and 18.1 Å³ per atom, and is listed with 6 atoms in its primitive cell. On its own mesh of k-points, that structure's gap is zero in r²SCAN.", "No lower state came from starting with parallel or opposed spins."]}, "run_times": {"relaxation_and_ground_state": ["The learned potential PET-MAD, first guess at the structure, which DFT may not use (12 atoms): 10 s on 4 vCPUs (AMD EPYC).", "r²SCAN single point, 8 runs (12 atoms): from 9 s (144 k-points, light settings) to 22 s (144 k-points, spin-polarised, light settings) on 4 vCPUs (AMD EPYC), summing to 2.2 min.", "r²SCAN single point, 3 runs (spin-polarised, light settings): from 10 s (12 atoms, 144 k-points) to 16 s (24 atoms, 72 k-points) on 16 vCPUs (AMD EPYC), summing to 39 s.", "r²SCAN relaxation, 2 runs (12 atoms): 12 s (168 k-points, 7 steps) and 14 s (400 k-points, 5 steps) on 16 vCPUs (AMD EPYC).", "r²SCAN single point with band energies (12 atoms, 192 k-points, bands at 198 k-points): 11 s on 16 vCPUs (AMD EPYC).", "Together these used 30 vCPU-minutes."]}}